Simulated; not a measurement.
{"material": "amorphous Sc₀.₈Ta₀.₂O₁.₂₄N₀.₃₁ on Si₃Ge", "family": "amorphous insulators on silicon, germanium and other cubic channels", "design": {"channel": "Si3Ge", "host": "Sc", "guest": "Ta", "share": 0.2, "nitrogen": 0.2}, "what": "one periodic stack of amorphous Sc₀.₈Ta₀.₂O₁.₂₄N₀.₃₁ and Si₃Ge(001), with two interfaces", "formula": "Sc40Ta10Ge24N18O74Si64", "method": "A stack is periodic, with two abrupt interfaces on Si₃Ge(001), and has no native oxide, interlayer, hydrogen or fixed charge. The insulator has just enough extra anions to take the electrons of the faces' cut bonds. The channel is an unstrained, ordered cell of eight atoms, and not a random alloy. The insulator was melted and quenched between the faces by the learned potential PET-MAD, with every mass set to 25 u, under restraints that keep the channel whole, its back bonds free of anions, the anions apart and the film unpolarised. Then r²SCAN relaxed it for up to about eight steps at one k-point, with the channel's inner planes held, and lined up the two sides by the potentials at their atoms. The insulator's edges are medians over 6 cells of the glass alone, which PET-MAD quenched and r²SCAN relaxed. They are from PBE0 with 1/ε∞ of exact exchange, in one snapshot of PET-MAD's zero-point and 300 K vibrations. The channel's edges are HSE06's at r²SCAN's lattice, with the valence edge raised as spin–orbit coupling raises r²SCAN's. The code is our DFT code, but for the channel's lattice and spin–orbit shift and the glass's ε∞, which are VASP's.", "check_against_measurements": {"summary": "This method failed its check, against internal photoemission from one group on 12 channels and photoemission from seven groups on silicon. Between channels, a change in the insulator's conduction edge over the channel's valence edge was 0.68 eV off (root mean square), where 0.5 was allowed and predicting no change gives 0.70. A change of insulator was 0.69 eV off for electrons, against 0.64, and 0.87 for holes, against 0.92. Without silica, both were about twice as far off as predicting no change. Against internal photoemission, the conduction edges of insulators other than silica lay 0.5 eV too low on silicon, on average, and 0.5 eV too high on germanium. Barriers for holes were 0.7 eV too high on average, and Al₂O₃'s and HfO₂'s on silicon 0.9 to 2.3 eV too high. Nine of the alloy channels weren't compared, SiGe among them. The channel's gap, which the barrier for electrons subtracts, is unchecked, as are the density, the permittivity and the bonds.", "properties": {}}, "caveats": ["The potential feels no long-range field, and it sets where the ions near the interface end up, and so the interface's dipole. Melting eight pairs again in r²SCAN moved their mean barriers by up to 0.7 eV, and the standard errors leave that out.", "A stack has a gap if r²SCAN gives it over 0.3 eV at its one k-point. The others are averaged in, and the mean is unsound if they are the majority.", "By our own rule, a cell is partly crystallised if its cations' strongest Bragg peak is over half a perfect crystal's. Glassy ones have 0.15 to 0.4 of it, and some lie between.", "The hybrid's gaps of these glasses can miss those of real films by about 2 eV either way. Silica's is 9.9 eV against a measured 8.9 (Afanas'ev and Stesmans, 2000)."], "against_photoemission": "This very pair wasn't compared. In the check's Sc₂O₃ on Si, the insulator's conduction edge over the channel's valence edge is 0.33 eV below one group's measured value, and the barrier for holes is 0.51 eV above what follows from that group's gap of the insulator. Nitrogen moves the valence edge, and this design may miss by another amount.", "this_stack": {"electron_barrier_ev": 1.7, "hole_barrier_ev": 2.009, "r2scan_gap_at_one_k_point_ev": 0.058}, "mean_of_all_stacks": {"electron_barrier_ev": 1.305, "hole_barrier_ev": 2.404, "percent_with_a_gap": 70.0}, "partly_crystallised": false, "strongest_bragg_peak_of_the_cations": 0.241, "mean_atom_of_the_channel_faces": {"bonds_to_insulator_anions": 1.938, "bonds_to_insulator_cations": 0.0, "bonds_along_the_face": 0.0, "share_with_under_four_bonds": 0.062}, "largest_force_left_ev_angstrom": 0.573, "quench_ps": 14.1, "structure_from_learned_potential": {"lattice_angstrom": [[10.99, 0.0, 0.0], [0.0, 10.99, 0.0], [0.0, 0.0, 31.91]], "sites_fractional": [["Si", 0.0261, 0.0263, 0.4341], ["Si", 0.2215, 0.2306, 0.4397], ["Si", 0.974, 0.4777, 0.4365], ["Si", 0.2622, 0.7696, 0.4249], ["Si", 0.4583, 0.9746, 0.4354], ["Si", 0.7668, 0.2683, 0.4329], ["Si", 0.5214, 0.5251, 0.4358], ["Si", 0.7218, 0.733, 0.4286], ["Ge", 0.1171, 0.3681, 0.3921], ["Si", 0.3682, 0.1309, 0.3933], ["Ge", 0.1184, 0.8815, 0.3867], ["Si", 0.379, 0.6242, 0.3891], ["Ge", 0.6195, 0.3745, 0.3915], ["Si", 0.8796, 0.1293, 0.3906], ["Ge", 0.6096, 0.8775, 0.3896], ["Si", 0.8754, 0.6254, 0.3913], ["Si", 0.9981, 0.2491, 0.3447], ["Ge", 0.2519, 0.0064, 0.3449], ["Si", 0.9969, 0.748, 0.3457], ["Ge", 0.2478, 0.4969, 0.3471], ["Si", 0.4963, 0.2475, 0.3473], ["Ge", 0.7499, 0.0015, 0.3472], ["Si", 0.4972, 0.7476, 0.3439], ["Ge", 0.7501, 0.4997, 0.3459], ["Si", 0.1236, 0.1264, 0.3014], ["Si", 0.3764, 0.3736, 0.3014], ["Si", 0.1236, 0.6264, 0.3014], ["Si", 0.3764, 0.8736, 0.3014], ["Si", 0.6236, 0.1264, 0.3014], ["Si", 0.8764, 0.3736, 0.3014], ["Si", 0.6236, 0.6264, 0.3014], ["Si", 0.8764, 0.8736, 0.3014], ["Si", 0.9986, 0.0014, 0.2593], ["Si", 0.2514, 0.2486, 0.2593], ["Si", 0.9986, 0.5014, 0.2593], ["Si", 0.2514, 0.7486, 0.2593], ["Si", 0.4986, 0.0014, 0.2593], ["Si", 0.7514, 0.2486, 0.2593], ["Si", 0.4986, 0.5014, 0.2593], ["Si", 0.7514, 0.7486, 0.2593], ["Ge", 0.1236, 0.3736, 0.2162], ["Si", 0.3764, 0.1264, 0.2162], ["Ge", 0.1236, 0.8736, 0.2162], ["Si", 0.3764, 0.6264, 0.2162], ["Ge", 0.6236, 0.3736, 0.2162], ["Si", 0.8764, 0.1264, 0.2162], ["Ge", 0.6236, 0.8736, 0.2162], ["Si", 0.8764, 0.6264, 0.2162], ["Si", 0.9986, 0.2486, 0.1722], ["Ge", 0.2514, 0.0014, 0.1722], ["Si", 0.9986, 0.7486, 0.1722], ["Ge", 0.2514, 0.5014, 0.1722], ["Si", 0.4986, 0.2486, 0.1722], ["Ge", 0.7514, 0.0014, 0.1722], ["Si", 0.4986, 0.7486, 0.1722], ["Ge", 0.7514, 0.5014, 0.1722], ["Si", 0.1236, 0.1264, 0.1292], ["Si", 0.3764, 0.3736, 0.1292], ["Si", 0.1236, 0.6264, 0.1292], ["Si", 0.3764, 0.8736, 0.1292], ["Si", 0.6236, 0.1264, 0.1292], ["Si", 0.8764, 0.3736, 0.1292], ["Si", 0.6236, 0.6264, 0.1292], ["Si", 0.8764, 0.8736, 0.1292], ["Si", 0.0028, 0.0019, 0.0858], ["Si", 0.2496, 0.2486, 0.0855], ["Si", 0.0025, 0.5008, 0.0869], ["Si", 0.2537, 0.7469, 0.0864], ["Si", 0.503, 0.9995, 0.0858], ["Si", 0.757, 0.2413, 0.0869], ["Si", 0.4997, 0.5031, 0.0872], ["Si", 0.75, 0.7477, 0.0867], ["Ge", 0.1295, 0.3817, 0.0421], ["Si", 0.3795, 0.1254, 0.043], ["Ge", 0.1277, 0.8715, 0.0434], ["Si", 0.3767, 0.6242, 0.0425], ["Ge", 0.6219, 0.3653, 0.0483], ["Si", 0.8902, 0.1311, 0.0407], ["Ge", 0.6275, 0.8705, 0.0416], ["Si", 0.8875, 0.6351, 0.045], ["Si", 0.9947, 0.2786, 0.9949], ["Ge", 0.2694, 0.985, 0.9975], ["Si", 0.9941, 0.7658, 0.9974], ["Ge", 0.2645, 0.4941, 0.9928], ["Si", 0.4802, 0.2689, 0.0006], ["Ge", 0.7881, 0.9722, 0.0007], ["Si", 0.4807, 0.7664, 0.9981], ["Ge", 0.7765, 0.4778, 0.0096], ["Sc", 0.1584, 0.625, 0.9139], ["O", 0.1557, 0.64, 0.7141], ["O", 0.7382, 0.2663, 0.8948], ["O", 0.7791, 0.7452, 0.9048], ["O", 0.3585, 0.8663, 0.4464], ["Ta", 0.2061, 0.1252, 0.8052], ["N", 0.7187, 0.215, 0.481], ["O", 0.721, 0.9761, 0.5388], ["N", 0.0508, 0.4389, 0.7476], ["O", 0.5025, 0.0228, 0.4806], ["O", 0.941, 0.8459, 0.8561], ["Sc", 0.6316, 0.9874, 0.6847], ["Sc", 0.738, 0.5245, 0.6611], ["O", 0.9061, 0.1178, 0.6342], ["O", 0.4391, 0.5134, 0.7098], ["N", 0.1333, 0.1148, 0.4584], ["O", 0.7054, 0.5578, 0.7197], ["O", 0.8751, 0.3656, 0.985], ["Sc", 0.8035, 0.237, 0.6719], ["O", 0.0321, 0.5166, 0.4823], ["Sc", 0.6304, 0.0874, 0.9069], ["N", 0.5145, 0.4559, 0.8107], ["O", 0.8874, 0.43, 0.6713], ["O", 0.9708, 0.3241, 0.8373], ["O", 0.6935, 0.5076, 0.9609], ["O", 0.7602, 0.458, 0.535], ["O", 0.2065, 0.8062, 0.5374], ["Sc", 0.1448, 0.1343, 0.9069], ["O", 0.6304, 0.6258, 0.4462], ["O", 0.485, 0.4836, 0.483], ["Sc", 0.0866, 0.0165, 0.6289], ["Ta", 0.793, 0.0449, 0.5961], ["O", 0.2467, 0.7694, 0.8893], ["O", 0.4799, 0.8529, 0.5929], ["Sc", 0.66, 0.3823, 0.8402], ["N", 0.4267, 0.2787, 0.6462], ["O", 0.6571, 0.817, 0.7042], ["N", 0.5628, 0.2267, 0.958], ["O", 0.201, 0.0707, 0.5697], ["O", 0.3823, 0.3735, 0.9903], ["O", 0.8956, 0.8781, 0.7572], ["Sc", 0.8255, 0.6159, 0.5585], ["O", 0.029, 0.8982, 0.6743], ["N", 0.946, 0.7386, 0.5319], ["O", 0.0345, 0.5703, 0.8734], ["Sc", 0.4458, 0.4796, 0.6467], ["Sc", 0.2326, 0.7417, 0.6626], ["O", 0.4705, 0.159, 0.57], ["Sc", 0.4181, 0.2101, 0.7176], ["N", 0.3518, 0.7937, 0.7061], ["O", 0.0692, 0.2403, 0.9543], ["O", 0.1294, 0.4205, 0.6658], ["Sc", 0.7564, 0.7236, 0.7457], ["O", 0.5685, 0.6353, 0.6437], ["Sc", 0.1337, 0.3821, 0.5204], ["O", 0.9811, 0.0759, 0.8969], ["O", 0.5594, 0.6751, 0.7649], ["Sc", 0.164, 0.5089, 0.6116], ["N", 0.9876, 0.2603, 0.5285], ["O", 0.5933, 0.1861, 0.8333], ["Sc", 0.8769, 0.1737, 0.8601], ["N", 0.9043, 0.8739, 0.9777], ["Sc", 0.0646, 0.7944, 0.7459], ["N", 0.6545, 0.6824, 0.5527], ["Sc", 0.5787, 0.5159, 0.5337], ["Ta", 0.0183, 0.5247, 0.6981], ["O", 0.1449, 0.5573, 0.5494], ["Sc", 0.4811, 0.0402, 0.8267], ["O", 0.209, 0.3506, 0.5797], ["O", 0.4703, 0.036, 0.7066], ["O", 0.178, 0.1532, 0.655], ["O", 0.7673, 0.8034, 0.4711], ["O", 0.3801, 0.8672, 0.9797], ["Sc", 0.0673, 0.0915, 0.5218], ["O", 0.2353, 0.0351, 0.9474], ["Sc", 0.9298, 0.3101, 0.7774], ["Sc", 0.1967, 0.8367, 0.8297], ["O", 0.0961, 0.7227, 0.798], ["O", 0.7537, 0.7424, 0.81], ["N", 0.7404, 0.8912, 0.6228], ["Sc", 0.5568, 0.7756, 0.8134], ["Ta", 0.6203, 0.7636, 0.604], ["O", 0.2005, 0.2471, 0.8493], ["Sc", 0.4127, 0.8201, 0.9078], ["O", 0.7263, 0.0107, 0.9509], ["N", 0.857, 0.1168, 0.7963], ["Ta", 0.8556, 0.8839, 0.513], ["N", 0.3613, 0.1163, 0.7808], ["Sc", 0.2865, 0.2094, 0.6044], ["O", 0.6217, 0.9573, 0.7977], ["Sc", 0.3513, 0.9337, 0.747], ["Ta", 0.6405, 0.3608, 0.9312], ["Sc", 0.122, 0.2678, 0.7045], ["O", 0.937, 0.2283, 0.713], ["O", 0.2637, 0.4884, 0.8885], ["O", 0.7471, 0.5288, 0.8669], ["O", 0.5289, 0.4223, 0.5848], ["Ta", 0.4168, 0.52, 0.8545], ["O", 0.1704, 0.9418, 0.7688], ["Ta", 0.5619, 0.2586, 0.6099], ["Sc", 0.5843, 0.4547, 0.7517], ["O", 0.1977, 0.013, 0.8511], ["Sc", 0.505, 0.699, 0.7063], ["O", 0.6664, 0.3622, 0.6497], ["O", 0.7499, 0.0905, 0.7163], ["O", 0.7625, 0.0164, 0.871], ["O", 0.5702, 0.2759, 0.736], ["Sc", 0.3107, 0.913, 0.5723], ["N", 0.961, 0.9719, 0.4799], ["O", 0.2772, 0.3231, 0.7308], ["O", 0.8648, 0.3778, 0.4506], ["N", 0.7304, 0.205, 0.5672], ["O", 0.223, 0.8868, 0.6227], ["O", 0.0575, 0.6474, 0.6373], ["Sc", 0.8145, 0.9235, 0.8161], ["O", 0.2707, 0.5061, 0.809], ["O", 0.6607, 0.1238, 0.6383], ["N", 0.5281, 0.4335, 0.8959], ["Sc", 0.8707, 0.9142, 0.9106], ["O", 0.311, 0.5904, 0.6317], ["O", 0.4933, 0.9756, 0.8877], ["O", 0.5253, 0.7202, 0.9521], ["Sc", 0.2575, 0.4979, 0.7474], ["Sc", 0.6013, 0.1105, 0.5203], ["O", 0.0687, 0.6864, 0.9641], ["O", 0.9442, 0.9877, 0.5671], ["O", 0.7467, 0.3505, 0.7839], ["Sc", 0.877, 0.6674, 0.8573], ["Sc", 0.6784, 0.1658, 0.7758], ["O", 0.2522, 0.3126, 0.4811], ["Sc", 0.1329, 0.4316, 0.8452], ["O", 0.0888, 0.1735, 0.7638], ["O", 0.1793, 0.7018, 0.4606], ["Sc", 0.6446, 0.6294, 0.9078], ["Ta", 0.1073, 0.6886, 0.5144], ["O", 0.3875, 0.8665, 0.8079], ["O", 0.8065, 0.6468, 0.6191], ["Sc", 0.9219, 0.7677, 0.6511], ["Sc", 0.9281, 0.0572, 0.7418], ["O", 0.9129, 0.6775, 0.7068], ["Ta", 0.8165, 0.2931, 0.5244], ["N", 0.4892, 0.6798, 0.8671]]}, "structure_after_r2scan": {"lattice_angstrom": [[10.99, 0.0, 0.0], [0.0, 10.99, 0.0], [0.0, 0.0, 31.91]], "sites_fractional": [["Si", 0.024, 0.0245, 0.4333], ["Si", 0.2191, 0.2296, 0.4398], ["Si", 0.9769, 0.4785, 0.434], ["Si", 0.2597, 0.7701, 0.426], ["Si", 0.459, 0.9758, 0.4325], ["Si", 0.7679, 0.2713, 0.4329], ["Si", 0.5227, 0.5254, 0.4353], ["Si", 0.7229, 0.7354, 0.4276], ["Ge", 0.1192, 0.3687, 0.3907], ["Si", 0.3668, 0.1328, 0.3923], ["Ge", 0.1172, 0.8801, 0.3861], ["Si", 0.3768, 0.6241, 0.3899], ["Ge", 0.619, 0.374, 0.3908], ["Si", 0.8777, 0.1292, 0.3904], ["Ge", 0.6111, 0.8785, 0.3879], ["Si", 0.8772, 0.6278, 0.3903], ["Si", 0.998, 0.248, 0.3449], ["Ge", 0.2516, 0.0061, 0.3449], ["Si", 0.9973, 0.748, 0.3448], ["Ge", 0.2492, 0.4977, 0.3467], ["Si", 0.4962, 0.2475, 0.3467], ["Ge", 0.7506, 0.0023, 0.3463], ["Si", 0.496, 0.7465, 0.3443], ["Ge", 0.7506, 0.5001, 0.3461], ["Si", 0.1236, 0.1264, 0.3014], ["Si", 0.3764, 0.3736, 0.3014], ["Si", 0.1236, 0.6264, 0.3014], ["Si", 0.3764, 0.8736, 0.3014], ["Si", 0.6236, 0.1264, 0.3014], ["Si", 0.8764, 0.3736, 0.3014], ["Si", 0.6236, 0.6264, 0.3014], ["Si", 0.8764, 0.8736, 0.3014], ["Si", 0.9986, 0.0014, 0.2593], ["Si", 0.2514, 0.2486, 0.2593], ["Si", 0.9986, 0.5014, 0.2593], ["Si", 0.2514, 0.7486, 0.2593], ["Si", 0.4986, 0.0014, 0.2593], ["Si", 0.7514, 0.2486, 0.2593], ["Si", 0.4986, 0.5014, 0.2593], ["Si", 0.7514, 0.7486, 0.2593], ["Ge", 0.1236, 0.3736, 0.2162], ["Si", 0.3764, 0.1264, 0.2162], ["Ge", 0.1236, 0.8736, 0.2162], ["Si", 0.3764, 0.6264, 0.2162], ["Ge", 0.6236, 0.3736, 0.2162], ["Si", 0.8764, 0.1264, 0.2162], ["Ge", 0.6236, 0.8736, 0.2162], ["Si", 0.8764, 0.6264, 0.2162], ["Si", 0.9986, 0.2486, 0.1722], ["Ge", 0.2514, 0.0014, 0.1722], ["Si", 0.9986, 0.7486, 0.1722], ["Ge", 0.2514, 0.5014, 0.1722], ["Si", 0.4986, 0.2486, 0.1722], ["Ge", 0.7514, 0.0014, 0.1722], ["Si", 0.4986, 0.7486, 0.1722], ["Ge", 0.7514, 0.5014, 0.1722], ["Si", 0.1236, 0.1264, 0.1292], ["Si", 0.3764, 0.3736, 0.1292], ["Si", 0.1236, 0.6264, 0.1292], ["Si", 0.3764, 0.8736, 0.1292], ["Si", 0.6236, 0.1264, 0.1292], ["Si", 0.8764, 0.3736, 0.1292], ["Si", 0.6236, 0.6264, 0.1292], ["Si", 0.8764, 0.8736, 0.1292], ["Si", 0.0049, 0.9991, 0.0858], ["Si", 0.2503, 0.247, 0.0856], ["Si", 0.0044, 0.4984, 0.087], ["Si", 0.2563, 0.7444, 0.0865], ["Si", 0.5037, 0.9983, 0.0858], ["Si", 0.7577, 0.2404, 0.0865], ["Si", 0.5027, 0.4998, 0.0869], ["Si", 0.7505, 0.7461, 0.0866], ["Ge", 0.1304, 0.3791, 0.0416], ["Si", 0.3782, 0.1216, 0.0426], ["Ge", 0.1279, 0.8662, 0.0429], ["Si", 0.3798, 0.6216, 0.0427], ["Ge", 0.6221, 0.3615, 0.0459], ["Si", 0.8914, 0.1287, 0.0408], ["Ge", 0.6269, 0.869, 0.0413], ["Si", 0.8862, 0.6302, 0.0449], ["Si", 0.9956, 0.2737, 0.995], ["Ge", 0.2699, 0.9791, 0.9971], ["Si", 0.9926, 0.7587, 0.9977], ["Ge", 0.2692, 0.4909, 0.9934], ["Si", 0.4776, 0.2622, 0.9992], ["Ge", 0.7904, 0.9698, 0.0018], ["Si", 0.482, 0.762, 0.9981], ["Ge", 0.7786, 0.4741, 0.0081], ["Sc", 0.1586, 0.6029, 0.9172], ["O", 0.1478, 0.6251, 0.7188], ["O", 0.7376, 0.2628, 0.8954], ["O", 0.7853, 0.7419, 0.9029], ["O", 0.3583, 0.8694, 0.4441], ["Ta", 0.1988, 0.0987, 0.8037], ["N", 0.7164, 0.2241, 0.4808], ["O", 0.7161, 0.9796, 0.5359], ["N", 0.051, 0.417, 0.7491], ["O", 0.5074, 0.0287, 0.476], ["O", 0.9558, 0.8453, 0.8572], ["Sc", 0.6291, 0.9711, 0.6828], ["Sc", 0.723, 0.5145, 0.6654], ["O", 0.8982, 0.1141, 0.6326], ["O", 0.4306, 0.4977, 0.7118], ["N", 0.131, 0.113, 0.4562], ["O", 0.6754, 0.556, 0.7235], ["O", 0.8775, 0.3622, 0.9836], ["Sc", 0.7931, 0.2229, 0.6744], ["O", 0.0381, 0.5155, 0.4792], ["Sc", 0.6292, 0.0799, 0.9082], ["N", 0.5208, 0.4616, 0.8095], ["O", 0.8709, 0.4213, 0.6785], ["O", 0.9636, 0.3154, 0.8365], ["O", 0.6987, 0.5042, 0.9587], ["O", 0.7638, 0.4582, 0.5367], ["O", 0.2055, 0.7806, 0.5427], ["Sc", 0.145, 0.1274, 0.9071], ["O", 0.6314, 0.6265, 0.442], ["O", 0.4909, 0.4847, 0.4827], ["Sc", 0.0708, 0.0069, 0.632], ["Ta", 0.7855, 0.0402, 0.5948], ["O", 0.24, 0.7501, 0.8912], ["O", 0.4726, 0.8367, 0.5994], ["Sc", 0.6657, 0.381, 0.8406], ["N", 0.4158, 0.2634, 0.646], ["O", 0.6775, 0.7912, 0.6899], ["N", 0.554, 0.2162, 0.9555], ["O", 0.1979, 0.0547, 0.5701], ["O", 0.3857, 0.3714, 0.9867], ["O", 0.8858, 0.8659, 0.7584], ["Sc", 0.8235, 0.6154, 0.5625], ["O", 0.9949, 0.9052, 0.678], ["N", 0.9387, 0.737, 0.5306], ["O", 0.0358, 0.5532, 0.8758], ["Sc", 0.4314, 0.4643, 0.648], ["Sc", 0.222, 0.7216, 0.6665], ["O", 0.4693, 0.152, 0.5685], ["Sc", 0.4077, 0.1774, 0.7194], ["N", 0.3484, 0.7711, 0.7061], ["O", 0.0713, 0.2363, 0.9543], ["O", 0.1132, 0.4064, 0.6665], ["Sc", 0.7448, 0.7233, 0.7477], ["O", 0.5557, 0.6123, 0.6442], ["Sc", 0.1282, 0.3767, 0.5217], ["O", 0.9816, 0.0701, 0.8979], ["O", 0.5553, 0.7439, 0.7597], ["Sc", 0.1438, 0.4992, 0.614], ["N", 0.9847, 0.2535, 0.5275], ["O", 0.5856, 0.1785, 0.8357], ["Sc", 0.8759, 0.1663, 0.8616], ["N", 0.9054, 0.8706, 0.9788], ["Sc", 0.0522, 0.7701, 0.7525], ["N", 0.648, 0.6738, 0.5562], ["Sc", 0.5784, 0.5077, 0.5364], ["Ta", 0.0092, 0.5105, 0.7018], ["O", 0.105, 0.5458, 0.5528], ["Sc", 0.472, 0.0321, 0.8308], ["O", 0.2026, 0.3447, 0.5801], ["O", 0.4712, 0.0057, 0.7085], ["O", 0.1683, 0.1427, 0.6546], ["O", 0.7629, 0.8054, 0.4703], ["O", 0.3786, 0.8594, 0.9794], ["Sc", 0.065, 0.0835, 0.5226], ["O", 0.2359, 0.025, 0.9463], ["Sc", 0.9188, 0.2922, 0.7774], ["Sc", 0.1626, 0.8222, 0.8376], ["O", 0.0581, 0.6973, 0.8052], ["O", 0.7517, 0.7378, 0.8118], ["N", 0.7405, 0.8839, 0.6175], ["Sc", 0.5603, 0.7761, 0.8185], ["Ta", 0.6168, 0.7501, 0.6088], ["O", 0.1925, 0.2308, 0.8439], ["Sc", 0.407, 0.8093, 0.9085], ["O", 0.7311, 0.0079, 0.9514], ["N", 0.8554, 0.1055, 0.7962], ["Ta", 0.8532, 0.8858, 0.5127], ["N", 0.3551, 0.0914, 0.7804], ["Sc", 0.2753, 0.1996, 0.6049], ["O", 0.6209, 0.9589, 0.8011], ["Sc", 0.3657, 0.895, 0.7527], ["Ta", 0.6387, 0.3526, 0.9324], ["Sc", 0.1158, 0.2531, 0.706], ["O", 0.9302, 0.214, 0.713], ["O", 0.2649, 0.4709, 0.8874], ["O", 0.7535, 0.5272, 0.8644], ["O", 0.5223, 0.4103, 0.5853], ["Ta", 0.4183, 0.5124, 0.8549], ["O", 0.1702, 0.9041, 0.7753], ["Ta", 0.5535, 0.248, 0.6108], ["Sc", 0.5799, 0.4198, 0.7515], ["O", 0.1952, 0.9994, 0.8535], ["Sc", 0.502, 0.6772, 0.7062], ["O", 0.6571, 0.3495, 0.6516], ["O", 0.7448, 0.0727, 0.7152], ["O", 0.7646, 0.0099, 0.8719], ["O", 0.5604, 0.2439, 0.7365], ["Sc", 0.2991, 0.8934, 0.5793], ["N", 0.9605, 0.9678, 0.4785], ["O", 0.2749, 0.3038, 0.7301], ["O", 0.8672, 0.3809, 0.4466], ["N", 0.7239, 0.2041, 0.5669], ["O", 0.201, 0.8709, 0.6275], ["O", 0.0397, 0.6374, 0.6433], ["Sc", 0.8168, 0.9177, 0.8183], ["O", 0.2716, 0.4965, 0.8086], ["O", 0.653, 0.1102, 0.6371], ["N", 0.5344, 0.427, 0.8945], ["Sc", 0.8734, 0.909, 0.9126], ["O", 0.2949, 0.5744, 0.633], ["O", 0.4956, 0.9627, 0.8901], ["O", 0.5288, 0.7152, 0.9524], ["Sc", 0.2569, 0.4797, 0.7478], ["Sc", 0.5964, 0.1139, 0.5192], ["O", 0.0615, 0.6799, 0.963], ["O", 0.9384, 0.9862, 0.564], ["O", 0.7372, 0.3354, 0.7821], ["Sc", 0.8883, 0.6604, 0.8561], ["Sc", 0.6699, 0.1425, 0.7791], ["O", 0.2481, 0.3115, 0.481], ["Sc", 0.1314, 0.4202, 0.8439], ["O", 0.0879, 0.1359, 0.7591], ["O", 0.1765, 0.7096, 0.4625], ["Sc", 0.6511, 0.6242, 0.9079], ["Ta", 0.0972, 0.679, 0.5156], ["O", 0.3914, 0.8557, 0.8157], ["O", 0.793, 0.6389, 0.6231], ["Sc", 0.8941, 0.7621, 0.6599], ["Sc", 0.9215, 0.039, 0.7388], ["O", 0.9041, 0.6608, 0.7139], ["Ta", 0.8137, 0.2912, 0.5263], ["N", 0.4887, 0.6689, 0.8693]]}, "definitions": "The barrier for holes is the channel's valence edge less the insulator's, and that for electrons is the insulator's conduction edge less the channel's. By our own rule, the glass's valence edge passes over one filled level for every 20 anions, which in oxides usually puts it 0.2 to 0.7 eV under the highest, and with nitrogen can put it further. Its conduction edge passes over up to as many empty levels that are spread over fewer than ten atoms.", "run_times": ["r²SCAN and HSE06 on the channel's crystal in our DFT code (8 atoms): 120 s on 16 vCPUs (Intel Xeon).", "melt, quench and vibrations of the glass with PET-MAD, 6 runs (102 atoms): 1,749 to 1,848 s each on 4 vCPUs (AMD EPYC).", "r²SCAN relaxation of the glass in our DFT code, 6 runs (102 atoms): 150 to 607 s each on 16 vCPUs (AMD EPYC).", "levels of the glass in our DFT code, once with HSE06 and twice with dielectric-dependent PBE0, 6 runs (102 atoms): 208 to 422 s each on 16 vCPUs (AMD EPYC, Intel Xeon).", "melt and quench of the insulator on the channel with PET-MAD, 10 runs (230 atoms): 471 to 2,065 s each on 16 vCPUs (AMD EPYC, Intel Xeon).", "r²SCAN relaxation of the stack in our DFT code, 10 runs (230 atoms): 174 to 432 s each on 16 vCPUs (AMD EPYC, Intel Xeon)."]}